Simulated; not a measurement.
{"formula": "C10H10N6O", "space_group": "C2/c", "property": "refractive index and optical absorption", "method": {"name": "r²SCAN+rVV10 by independent particles, moved to HSE06's gap, without excitons, local fields, phonons or spin–orbit coupling", "program": "dft", "known_error": "In our tests on three crystals of molecules or rare-gas atoms the refractive index was 6 to 9% too high, partly because their relaxed cells are denser than the measured ones."}, "notes": ["Local fields, which are strong in a molecule or a molecular ion, would lower the index most along its bonds, and can halve the birefringence, though they hardly changed a carbonate's.", "The onsets rest on HSE06's gap, which is too narrow in such crystals, and leave out excitons, which lower a real edge and so take back much of that error, or reverse it. In our two tests, that gap lay 0.3 and 0.4 eV above the measured edge of absorption.", "Coordinates of k are in the reciprocal axes of the conventional cell.", "The remaining notes are on the crystal's structure and ground state.", "In a crystal of molecules, the gap in r²SCAN+rVV10 was typically 35 to 45% narrower than by G₀W₀ in our tests."], "structure": {"cell": {"a": 13.612, "b": 9.368, "c": 7.896, "beta": 100.22}, "sites": [["C", "8f", 0.0214, 0.1459, -0.0033], ["C", "8f", 0.0651, 0.1003, 0.4503], ["C", "8f", 0.0859, 0.045, 0.9478], ["C", "8f", 0.1871, 0.213, 0.8042], ["C", "8f", 0.2386, 0.4821, 0.0992], ["H", "8f", 0.0389, 0.2588, -0.0044], ["H", "8f", 0.0522, 0.4856, 0.2209], ["H", "8f", 0.1145, 0.1763, 0.4044], ["H", "8f", 0.13, 0.2941, 0.7758], ["H", "8f", 0.2243, 0.4168, 0.5345], ["O", "4e", 0, 0.5478, 0.25], ["N", "8f", 0.1737, 0.0904, 0.8905], ["N", "8f", 0.1765, 0.4097, 0.1748], ["N", "8f", 0.224, 0.2854, 0.2374]], "relaxed_in": "r²SCAN+rVV10", "starting_structure": "a measured one from the Crystallography Open Database"}, "values": {"refractive_index_at_long_wavelengths": 1.79, "electronic_permittivity": 3.22, "refractive_index_at_589_nm": 1.84, "refractive_index_at_589_nm_by_polarisation": {"at 28° from c": 1.55, "along b": 1.86, "at 18° from a": 2.08}, "birefringence_at_long_wavelengths": 0.458, "birefringence_at_589_nm": 0.52, "abbe_number": 22, "onset_of_direct_absorption_at_1_per_μm_eV": 4.34, "onset_above_band_gap_eV": 0.0, "onset_of_direct_absorption_at_10_per_μm_eV": 4.4, "direct_absorption_at_589_nm_per_μm": 0, "efficiency_of_an_ideal_solar_cell_0.5_μm_thick_by_direct_absorption_percent": 0.0}, "ground_state": {"method": "r²SCAN+rVV10", "program": "dft", "energy_above_hull_meV_per_atom": 241, "magnetic_order": "none"}, "notes_on_the_results": {"notes": ["Every transition is moved up by 0.77 eV, which makes the least direct gap 4.34 eV, as in HSE06. That is also its band gap.", "The transition across r²SCAN+rVV10's least direct gap, at the zone-boundary point k = (1, 0, 0), is allowed: its Kane energy 2|p|²/m is 1.43 eV, as a mean over polarisations.", "Some polarisation reaches 1 per μm at 4.34 eV, and at 5.27 eV all of them do, a spread of 0.92 eV. The first polarisation lies at 22° from a and the last at 28° from c, 86° apart.", "Up to 11 eV, the mean ε₂, smoothed by 0.1 eV, has peaks of 4.3 at 5.3 eV, 2.8 at 6.0 eV and 2.9 at 7.7 eV.", "The remaining notes are on the crystal's structure and ground state.", "Its volume ends 7% smaller than in the measured structure from which it began. The calculation leaves out thermal and zero-point expansion."]}, "run_times": {"this_property": ["HSE06 single point with band energies (54 atoms, 12 k-points, bands at 3 k-points): 24 s on 16 vCPUs (AMD EPYC).", "r²SCAN+rVV10 single point with independent-particle optics (54 atoms, 30 k-points, 15-point k-mesh for the optics, 211 bands, k·p interpolation between the k-points): 34 s on 16 vCPUs (AMD EPYC).", "r²SCAN+rVV10 single point with independent-particle optics (54 atoms, 30 k-points, 1 k-point for the optics, 80 empty bands): 22 s on 16 vCPUs (AMD EPYC).", "Together these used 21 vCPU-minutes."]}}